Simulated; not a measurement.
{"formula": "K3Y2SbTe6", "space_group": "C2/m", "property": "effective masses", "method": {"name": "r²SCAN+rVV10 without spin–orbit coupling or phonons, as the bare bands' conductivity masses, averaged over each edge's carriers at 300 K", "program": "The DFT code and BoltzTraP2 26.3.1", "known_error": "In our tests against HSE06 with spin–orbit coupling, r²SCAN's mean masses were 8% off for the electrons of 12 semiconductors and 13% off for the holes of nine, which were mostly too light."}, "notes": ["A carrier's mass is the harmonic mean over directions.", "The distance to the next band is the least at one k-point, among the states within 0.1 eV of the edge.", "Spin–orbit coupling on its heavy atoms can change the masses markedly.", "Coordinates of k are in the reciprocal axes of the conventional cell.", "The remaining notes are on the crystal's structure and ground state.", "The gap in r²SCAN+rVV10 is typically 20 to 30% too narrow, by our tests.", "With spin–orbit coupling a gap in r²SCAN+rVV10 is usually too narrow, so it needn't be nearer the real one than the gap without."], "structure": {"cell": {"a": 7.752, "b": 13.426, "c": 8.488, "beta": 107.72}, "sites": [["K", "2a", 0, 0, 0], ["K", "4g", 0, 0.3336, 0], ["Y", "4h", 0, 0.1667, 0.5], ["Sb", "2d", 0, 0.5, 0.5], ["Te", "4i", 0.2383, 0, 0.7099], ["Te", "8j", 0.2359, 0.3341, 0.7101]], "relaxed_in": "r²SCAN+rVV10", "starting_structure": "a calculated one from the Alexandria database"}, "values": {"electron_mass_mₑ": 1.5, "electron_masses_by_direction_mₑ": {"at 4° from the normal to the ab plane": 0.99, "at 4° from a": 1.6, "along b": 2.9}, "electron_density_of_states_mass_mₑ": 3.3, "effective_density_of_conduction_states_at_300_K_per_cm3": 1.5e+20, "conduction_bottom_at": "zone-boundary point k = (0, 1, 0)", "distance_to_the_next_conduction_band_eV": 0.04, "hole_mass_mₑ": 1.3, "hole_masses_by_direction_mₑ": {"at 2° from a": 0.83, "along b": 0.91, "at 2° from the normal to the ab plane": 13}, "hole_density_of_states_mass_mₑ": 5.0, "effective_density_of_valence_states_at_300_K_per_cm3": 2.8e+20, "valence_top_at": "near k = (0.22, 0, 0)", "distance_to_the_next_valence_band_eV": 0.14}, "ground_state": {"method": "r²SCAN+rVV10", "program": "dft", "energy_above_hull_meV_per_atom": 1, "magnetic_order": "none"}, "run_times": {"this_property": ["r²SCAN+rVV10 single point with band energies, 6 runs (12 atoms, 3×3×3 k-mesh): from 6 s (bands at 46 k-points) to 65 s (bands at 320 k-points) on 16 vCPUs, summing to 2.3 min.", "r²SCAN+rVV10 single point with band energies (12 atoms, 3×3×3 k-mesh, bands at 1 k-point): 17 s on 4 vCPUs (Intel Xeon).", "BoltzTraP2, band interpolation and Boltzmann transport (12 atoms, 9 bands, 619 irreducible k-points): 26 s on 4 vCPUs (Intel Xeon).", "Together these used 39 vCPU-minutes."]}}